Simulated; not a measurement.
{"formula": "SrCoOsO6", "space_group": "P312", "property": "magnetic ground state among collinear orders", "method": {"name": "r²SCAN+U (U = 2.3 eV on Co)", "program": "dft", "known_error": "On oxides and halides with a U in our tests, it told rightly whether a magnet has a net moment or is an antiferromagnet in 158 of 184, missed measured ordered moments by 0.3 μB on average, and gave an order to 10 of 11 that really have none. Its competing phases and elements may have used any of our builds. Put on one zero, their energies agreed within 0.13 meV per atom in nine of ten, but about one magnetic run in fifty ended in another state."}, "notes": ["The moments are spins alone, and a site's is that within a sphere whose radius is about 0.4 of its atom's shortest bond. That holds only a third to three quarters of a 4d or 5d ion's spin.", "The values with spin–orbit coupling rest on a further run, with no atom moved and the spins started along c. All the others leave it out.", "The magnetic orders were compared without spin–orbit coupling, which is strong on Os, and can change which is lowest."], "caution": "Some of these results are doubtful; see the notes after them.", "values": {"magnetic_order": "antiferromagnetic", "kind_of_order_is_decided_in_this_method": true, "net_moment_μB_per_formula_unit": 0.0, "site_moments_μB": {"Os": [0.41, -0.41], "O": [0.04, -0.04]}, "with_spin_orbit": {"sizes_of_spin_moments_μB": {"Os": 0.38}}, "without_it_on_the_same_k_points": {"sizes_of_spin_moments_μB": {"Os": 0.41}}, "list_of_orders": [{"order": "the ground state's order (spins opposed in 2/3 of the Os–Os pairs at 5.05 Å and all at 5.31 Å)", "energy_meV_per_magnetic_atom": -10.6}, {"order": "spins opposed in 2/3 of the Os–Os pairs at 5.05 Å and half at 5.31 Å", "energy_meV_per_magnetic_atom": -7.6}, {"order": "spins opposed in none of the Os–Os pairs at 5.05 Å and all at 5.31 Å", "energy_meV_per_magnetic_atom": -6.1}, {"order": "spins opposed in 2/3 of the Os–Os pairs at 5.05 Å and none at 5.31 Å", "energy_meV_per_magnetic_atom": -4.5}, {"order": "parallel spins", "energy_meV_per_magnetic_atom": 0}]}, "structure": {"cell": {"a": 5.05, "c": 5.308}, "sites": [["Sr", "1a", 0, 0, 0], ["Co", "1d", "1/3", "2/3", 0.5], ["Os", "1f", "2/3", "1/3", 0.5], ["O", "6l", -0.0002, 0.3869, 0.6972]], "relaxed_in": "r²SCAN+U (U = 2.3 eV on Co)", "starting_structure": "a calculated one from the Alexandria database"}, "ground_state": {"method": "r²SCAN+U", "program": "dft", "energy_above_hull_meV_per_atom": 20}, "notes_on_the_results": {"notes": ["By their coarse meshes of k-points, the list's energies can be several meV off.", "Spins are opposed in 2/3 of the Os–Os pairs at 5.05 Å and in all at 5.31 Å. The spins form alternating (101) layers, 3.4 Å apart.", "This is the lowest state found from 11 collinear starts. The list's distances and energies, per Os, are from rougher runs with fewer k-points, on the structure relaxed from parallel spins. With the full k-points, and relaxed only where that promised a gain, this state lies 10.6 meV per Os below parallel spins. Relaxing this order promised next to no gain, so its structure is the one to which the parallel start relaxed. The list leaves out the state without moments, which lies at +199.", "A run that starts from free atoms' orbitals, with high parallel spins, ends instead in a metal with moments of 2.0 μB. That lies 132 meV per atom above the lowest state that a search of the orbitals finds, with both on a starting guess that a learned potential had relaxed and DFT hadn't.", "The crystal has moments on Os, which has no U, and in our tests on such compounds the gap in r²SCAN+U was typically a third of HSE06's."]}}